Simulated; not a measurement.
{"formula": "Y4Ni2Ge4Bi", "space_group": "C2/m", "property": "plasma frequency and Fermi velocity", "method": {"name": "r²SCAN", "program": "The DFT code and BoltzTraP2 26.3.1", "known_error": "In our tests on 28 metals, its plasma frequencies missed the measured ones by 13% in the median and were mostly too high, most of all in the magnets Fe and FeSn, at 1.7 and 2.6 times the measured."}, "notes": ["BoltzTraP2 interpolated the bands from 787 irreducible k-points. The sums over the Fermi surface are at 300 K, without spin–orbit coupling. The plasma frequency is Drude's, unscreened. All electrons are taken to have one mean free path λ, which isn't calculated. Correlations that make electrons heavier are left out."], "structure": {"cell": {"a": 15.742, "b": 4.195, "c": 7.219, "beta": 109.38}, "sites": [["Y", "4i", 0.3435, 0, 0.0644], ["Y", "4i", 0.4092, 0, 0.6127], ["Ni", "4i", 0.2177, 0, 0.6215], ["Ge", "4i", 0.0699, 0, 0.6529], ["Ge", "4i", 0.2096, 0, 0.2704], ["Bi", "2a", 0, 0, 0]], "relaxed_in": "r²SCAN", "starting_structure": "a calculated one, made by putting other elements into a structure from the Materials Project or the Crystallography Open Database and relaxing it with the learned potential PET-OMat"}, "values": {"plasma_frequency_eV": 2.42, "rms_fermi_velocity_1e5_m_per_s": 3.58, "resistivity_times_mean_free_path_1e-16_ohm_m2": 31.8, "lowest_plasma_frequency_eV": 2.33, "highest_plasma_frequency_eV": 2.57, "resistivity_times_mean_free_path_along_best_axis_1e-16_ohm_m2": 28.4, "resistivity_times_mean_free_path_along_worst_axis_1e-16_ohm_m2": 34.6}, "ground_state": {"method": "r²SCAN", "program": "dft", "energy_above_hull_meV_per_atom": 66, "magnetic_order": "none"}, "notes_on_the_results": {"notes": ["The plasma frequency is 2.57 eV at 18° from [101], 2.34 along b and 2.33 at 24° from [10−1], with a root mean square of 2.42. On their own k-mesh, these sums have 0.36 states per eV and atom at the Fermi level.", "The resistivity times λ is 28.4 × 10⁻¹⁶ Ω m² at 19° from [101], 33.2 along b and 34.6 at 23° from [10−1], with a harmonic mean of 31.8."]}, "run_times": {"this_property": ["r²SCAN single point with band energies, 5 runs (11 atoms, 192 k-points): from 15 s (bands at 112 k-points) to 34 s (bands at 787 k-points) on 16 vCPUs (AMD EPYC), summing to 2.1 min.", "BoltzTraP2, band interpolation and Boltzmann transport, 3 runs (11 atoms, 6 bands): from 3 s (112 irreducible k-points) to 5 s (787 irreducible k-points) on 4 vCPUs (AMD EPYC), summing to 12 s.", "Together these used 34 vCPU-minutes."]}}